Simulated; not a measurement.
{"formula": "BaSrAl4O8", "space_group": "Imm2", "property": "dielectric response", "method": {"name": "r²SCAN perturbation theory, at 0 K", "program": "dft", "known_error": "In our tests against measurements, in r²SCAN, electronic permittivities of main-group and closed-shell compounds were typically 4% too high (65 crystals), and static ones under 20 were 4% off (85, mostly measured at room temperature)."}, "notes": ["The indices and the reflectance, at normal incidence, hold well below the gap and above the vibrations, and the polarisability is by Clausius and Mossotti's relation. A single permittivity is a mean over directions, and the single index and the reflectance follow from the mean electronic permittivity. The principal indices are listed lowest first, and the birefringence is their spread.", "Tensors have x along a and y in the plane of a and b, and a Born tensor is that of the atom at its site's listed position, with a row for each direction of the field. An element's sites are numbered in the structure's order.", "The listed frequencies are harmonic, at Γ and transverse, with each degenerate set given once. Stability away from Γ wasn't calculated.", "The static permittivity is for a cell that keeps its shape, so it leaves out any part from a piezoelectric strain.", "The remaining notes are on the crystal's structure and ground state.", "The gap in r²SCAN is typically 20 to 30% too narrow, by our tests."], "values": {"static_permittivity": 9.81, "electronic_permittivity": 2.87, "ionic_permittivity": 6.94, "refractive_index": 1.69, "principal_refractive_indices": [1.686, 1.692, 1.704], "birefringence": 0.017, "reflectance_below_the_gap": 0.066, "electronic_polarisability_Å3_per_formula_unit": 17.7, "static_permittivity_tensor": [[10.3, 0, 0], [0, 9.36, 0], [0, 0, 9.73]], "electronic_permittivity_tensor": [[2.86, 0, 0], [0, 2.9, 0], [0, 0, 2.84]], "born_charges_e": [{"site": "Ba", "mean": 2.66, "tensor": [[2.98, 0, 0], [0, 2.67, 0], [0, 0, 2.34]]}, {"site": "Sr", "mean": 2.44, "tensor": [[2.46, 0, 0], [0, 2.37, 0], [0, 0, 2.48]]}, {"site": "Al", "mean": 2.5, "tensor": [[2.37, -0.03, -0.14], [-0.04, 2.59, -0.02], [-0.04, -0.03, 2.55]]}, {"site": "O1", "mean": -1.88, "tensor": [[-1.69, 0, 0.21], [0, -2.18, 0], [0.19, 0, -1.77]]}, {"site": "O2", "mean": -1.92, "tensor": [[-2.43, 0, 0], [0, -1.78, -0.15], [0, -0.12, -1.56]]}, {"site": "O3", "mean": -1.88, "tensor": [[-1.67, 0.21, 0.2], [0.21, -1.87, -0.16], [0.13, -0.15, -2.09]]}], "infrared_active_frequencies_cm-1": [74, 95, 103, 135, 137, 153, 192, 195, 215, 246, 254, 309, 352, 359, 366, 376, 440, 443, 449, 478, 564, 614, 616, 658, 660, 675, 787, 807, 811, 812, 900], "permittivity_that_each_adds": [0.79, 0.58, 1.17, 0.67, 0.8, 0.82, 0.19, 0.12, 0.1, 0.01, 0.03, 0.05, 0.04, 0.04, 0.01, 0.06, 0.24, 0.08, 0.19, 0.05, 0.0, 0.09, 0.09, 0.09, 0.1, 0.01, 0.16, 0.06, 0.15, 0.07, 0.08], "other_optical_frequencies_cm-1": [217, 250, 278, 331, 532, 797, 808, 911], "highest_polar_longitudinal_frequency_cm-1": 961}, "structure": {"cell": {"a": 8.35, "b": 9.113, "c": 5.086}, "sites": [["Ba", "2a", 0, 0, 0], ["Sr", "2b", 0, 0.5, 0.45], ["Al", "8e", 0.203, 0.3329, 0.9679], ["O", "4c", 0.2134, 0, 0.5761], ["O", "4d", 0, 0.3289, 0.052], ["O", "8e", 0.217, 0.3227, 0.623]], "relaxed_in": "r²SCAN", "starting_structure": "a calculated one, made by putting other elements into a structure from the Materials Project or the Crystallography Open Database and relaxing it with the learned potential PET-OMat"}, "ground_state": {"method": "r²SCAN", "program": "dft", "energy_above_hull_meV_per_atom": 0, "magnetic_order": "none"}, "notes_on_the_results": {"notes": ["Of the 6.94 that the ions add to the mean permittivity, 1.17 comes from the vibration at 103 cm⁻¹ (kinetic energy 68% Ba, 17% O and 10% Al), 0.82 from that at 153 cm⁻¹ (40% Sr, 39% O and 15% Al) and 0.80 from that at 137 cm⁻¹ (52% O and 41% Sr). The lowest vibration that adds 0.1 or more is at 74 cm⁻¹ (70% Ba, 11% Sr and 11% O), and adds 0.79. The polar vibrations' mean frequency, weighted by what each adds and taken over inverse squares, is 124 cm⁻¹.", "The lowest optical vibration's kinetic energy is 70% Ba, 11% Sr and 11% O, and the highest one's 81% O and 19% Al."]}, "run_times": {"this_property": ["r²SCAN DFPT Γ-point phonons, permittivity and Born charges with their ground state (14 atoms, 45 k-points, further k-points of its own for the field's response): 22 s on 16 vCPUs (AMD EPYC)."]}}